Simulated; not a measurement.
{"formula": "TbBiBr6", "space_group": "C2", "property": "orbital make-up of the electronic states", "method": {"name": "r²SCAN+rVV10, with Löwdin's projections of the states", "program": "our DFT code", "known_error": "In our tests on 61 crystals, our DFT code and VASP agreed within 0.05 eV on a centre and 1 point on a share nine times in ten, but another choice of orbitals often changes a share by 10 to 60% of itself, and typically moves a centre by 0.1 eV, or by 0.3 for an early metal's d and 0.7 for a metal's p."}, "notes": ["Our DFT code projects the states on free atoms' orbitals, made orthogonal by Löwdin's method, and our own script averages over energy, so counts and shares are approximate.", "A shell's centre is the mean energy of the middle 80% of its filled states, over all its element's atoms, and its marks are the means around their 10% and 90% points. Its count includes its share of the bonds, so a formally empty shell has one too.", "Energies are from the valence-band top, and states are counted down to −17 eV. A shell may have gaps between its marks, so its centre is a mean and needn't be a level. Weight in a distant band can pull a mark far out, and the centre too.", "The shares of the highest filled and the lowest empty state are means over any states that are degenerate with them. Those within 0.3 eV can differ, since a flatter band nearby can outweigh that state.", "The rest of the states lies in shells that aren't named, such as most elements' outer s, or in no orbital, as between the atoms. Most metals' empty p shells aren't projected on, so their neighbours' counts and shares take in part of that weight.", "The d shell of Tb is wide enough to take in part of the neighbours' states, so its weight in the filled states can be too high.", "These states are calculated without spin–orbit coupling, which would split Bi 6p and Br 4p.", "The remaining notes are on the crystal's structure and ground state.", "Tb is calculated as trivalent, with its 4f electrons held in the core, so their moment and levels are left out. Its PAW file is pslibrary's, regenerated with an added f projector that was set by agreement with VASP.", "Without spin–orbit coupling, the gap in r²SCAN+rVV10 of a compound of Pb, Bi or Po can be far wider than the real one, as it is in PbTe and Bi₂Te₃.", "With spin–orbit coupling a gap in r²SCAN+rVV10 is usually too narrow, so it needn't be nearer the real one than the gap without.", "The ground state's values with spin–orbit coupling are our DFT code's without it, plus the changes that VASP finds in r²SCAN, since our DFT code can't add it with our PAW files that hold 4f electrons in the core."], "caution": "The crystal's structure or ground state is in some doubt; see the notes after the results.", "structure": {"cell": {"a": 7.132, "b": 12.337, "c": 6.779, "beta": 110.38}, "sites": [["Tb", "2a", 0, 0, 0], ["Bi", "2a", 0, 0.6673, 0], ["Br", "4c", 0.2413, 0.0032, 0.7493], ["Br", "4c", 0.2375, 0.8369, 0.2573], ["Br", "4c", 0.2499, 0.6603, 0.748]], "relaxed_in": "r²SCAN+rVV10", "starting_structure": "a calculated one from the Open Quantum Materials Database"}, "values": {"filled_shells": {"Tb 5d": {"electrons_per_atom": 1.7, "centre_eV": null, "lower_mark_eV": null, "upper_mark_eV": -0.9}, "Bi 6s": {"electrons_per_atom": 2.0, "centre_eV": -9.19, "lower_mark_eV": -12.5, "upper_mark_eV": -2.4}, "Bi 6p": {"electrons_per_atom": 2.0, "centre_eV": null, "lower_mark_eV": null, "upper_mark_eV": -2.4}, "Br 4p": {"electrons_per_atom": 5.3, "centre_eV": -1.44, "lower_mark_eV": -3.0, "upper_mark_eV": -0.5}}, "shares_within_0.3_eV_of_the_valence_band_top_percent": {"Br 4p": 87, "Bi 6s": 10, "Tb 5d": 2, "the rest": 1}, "shares_within_0.3_eV_of_the_conduction_band_bottom_percent": {"Bi 6p": 61, "Br 4p": 26, "Tb 5d": 5, "the rest": 8}, "shares_of_the_highest_filled_state_percent": {"Br 4p": 86, "Bi 6s": 11, "Tb 5d": 2}, "shares_of_the_lowest_empty_state_percent": {"Bi 6p": 63, "Br 4p": 25, "Tb 5d": 4, "the rest": 9}}, "ground_state": {"method": "r²SCAN+rVV10", "program": "our DFT code", "energy_above_hull_meV_per_atom": 7, "magnetic_order_without_4f_moments": "none"}, "notes_on_the_results": {"notes": ["Part of Tb 5d lies far down, among the s bands, which pull its lower mark down to −13.5 eV, and can pull its centre too, which comes out at −3.07 eV, so neither is given as a value.", "Part of Bi 6p lies far down, among the s bands, which pull its lower mark down to −12.2 eV, and can pull its centre too, which comes out at −3.84 eV, so neither is given as a value.", "The remaining notes are on the crystal's structure and ground state.", "The ground state's band edges weren't searched for again with spin–orbit coupling, so its gap with that may be too wide."]}, "run_times": {"this_property": ["Our DFT code, r²SCAN+rVV10 single point with density of states (8 atoms, 100 k-points, 900-point k-mesh for the density of states): 59 s on 16 vCPUs (Intel Xeon)."]}}